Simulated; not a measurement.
{"formula": "MnNiRuSn", "space_group": "F-43m", "property": "magnetocrystalline anisotropy and orbital moments", "method": {"name": "r²SCAN with spin–orbit coupling, by second variation with a local stand-in for r²SCAN's exchange–correlation kernel in the spins' response", "program": "dft", "known_error": "We haven't tested its orbital moments against measurements."}, "notes": ["Orbital moments are means over a site's atoms, within atomic spheres, in second variation, and positive where parallel to the atom's spin.", "The finest k-mesh has 729 points, with 45 empty bands and a smearing of 0.1 eV.", "The remaining notes are on the crystal's structure and ground state.", "r²SCAN can give a metal moments that are too large, or that the real one lacks, and can choose the wrong order."], "values": {"anisotropy_constant_MJ_per_m3": null, "spin_magnetisation_T": 1.01, "orbital_moments_μB": {"spins along a": {"Mn": 0.016, "Ni": 0.035, "Ru": -0.01}}}, "measured": ["Measured on NiRuMnSn (alloy, L2_1-type with Ni/Ru disorder on 4c/4d, Fm-3m): saturation moment per atom 0.4425 μB (3 K, SQUID magnetisation)."], "structure": {"cell": {"a": 6.149}, "sites": [["Mn", "4a", 0, 0, 0], ["Ni", "4c", 0.25, 0.25, 0.25], ["Ru", "4d", 0.75, 0.75, 0.75], ["Sn", "4b", 0.5, 0.5, 0.5]], "relaxed_in": "r²SCAN", "starting_structure": "a calculated one from the Open Quantum Materials Database"}, "ground_state": {"method": "r²SCAN", "program": "dft", "energy_above_hull_meV_per_atom": 23, "magnetic_order": "ferromagnetic"}, "notes_on_the_results": {"notes": ["Spin–orbit coupling is added to the collinear state by second variation. In r²SCAN the spin moments within atomic spheres are Mn 3.81, Ni 0.71, Ru 0.53 μB.", "The crystal and its order are cubic, so to second order in the coupling no direction is favoured. The fourth-order constant that is left isn't calculated. In a metal it is usually some hundredths of a MJ/m³, but can be much more where an atom has a large orbital moment."]}, "run_times": {"this_property": ["r²SCAN single point with force-theorem magnetic anisotropy (4 atoms, 9×9×9 k-mesh, spin-polarised): 24 s on 4 vCPUs (AMD EPYC)."]}}